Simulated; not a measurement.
{"property": "binding of a point defect to a dislocation", "host": "GaAs", "host_structure": "zinc-blende", "dislocation": "30° Shockley partial", "burgers_vector": "1/6⟨112⟩, 2.31 Å long", "line": "⟨110⟩", "glide_plane": "{111}", "core": "As core", "form": "glide set, with its core atoms paired along the line", "defect": "B in place of Ga", "series": ["Substitutes for Ga, and its vacancy, at the 30° Shockley partial (As core) in GaAs, by defect", "B in place of Ga at the dislocations of GaAs, by dislocation"], "definition": "The defect's energy in the perfect crystal less that at its best place found at the core, each over the same cell without it, so that a positive value means attraction. The defect is defined by the atoms added and removed, and may take any shape. The main value has the Fermi level at the middle of each method's own gap, and on each side the charge that HSE06 makes stable there, among those found. The cores' own bands keep their filling.", "cell": "A periodic cell of 576 atoms, 16.0 Å long along the line, has two straight dislocations of opposite sign, joined by a ribbon of intrinsic stacking fault. Each lies 19 Å from the nearest other, and the cell was strained to cancel its mean stress, except along the line. The two cores are chemically unlike, and can carry opposite charges, which shifts each one's electrostatic potential. One dislocation takes the defect.", "method": "Plane-wave PAW DFT in our DFT code, at 0 K, with no vibrations or spin–orbit coupling. Every run has a cutoff of 330 eV (the middle of its fade, and below the program's default for many elements), with our DFT code's larger frozen core for As, and Gaussian smearing of 0.01 eV. r²SCAN relaxed the structures, at its own lattice. The values in HSE06 and a dielectric-dependent r²SCAN hybrid (8.6% exact exchange, which is 1/ε∞ in r²SCAN) are single points on those. Each supercell's energy follows our DFT code's search for lower electronic states, magnetic ones included. The reference is a perfect supercell of 576 atoms with the same length along the line. Forces are under 0.02 eV/Å, at the k-point (¼, ¼, ¼). Charged cells have Kumagai and Oba's correction, with r²SCAN's static permittivity (a mean of 13.7), and the two cells are aligned by the potential at the atoms farthest from the cores. A charge counts only where our own test finds its carriers bound to the defect, and not spread through the cell or along a core. A carrier that only a hybrid's own relaxation would trap is missed.", "search": "At the core the learned potential PET-MAD made 67 relaxations, from unlike sites and from random leaps. At each charge of the main search another learned potential relaxed 47 starts. DFT relaxed 16 structures: the lowest of those and some sites picked for their strain or bonding, and at other charges its own lowest and some with a bond opened. The perfect crystal was searched likewise, with 3 in DFT.", "known_errors": "This kind of calculation missed its small check against measurements. In Si, r²SCAN binds neutral O 44% and neutral B 90% more strongly than measured, and neutral Au 53% more weakly, though measurements average over sites. A weaker check of sites, mostly against images of nitride alloys, passed with 9 of 10: in eight cases in GaN, AlN and diamond (four from one experiment) r²SCAN puts the solute on the observed side of the core, as its size alone would, and in GaN it picks the dislocation that gathers more Al, but not the one that gathers more Mg. Binding energies in other hosts, and the charge levels, are unchecked. In 15 repeats, a cell with 1.8 times the atoms changed r²SCAN's binding by 0.025 eV (3%) on average, and by up to 0.08 eV (20%) for a charged dopant in GaAs. In 5, a longer line changed it by 0.016 eV (1%) on average. In 29 random cases, two searches from different seeds, one twice as wide and neither with exchanges of atoms, gave main values within 0.05 eV in 25. For a vacancy and an interstitial in SiC they differed by 0.6 and 0.7 eV (19 and 66%). In 6 cases the energy at some charge differed by over 0.1 eV, so the other charges and the levels are less sure. On 67 bindings in 14 semiconductors, r²SCAN in VASP differed by 0.024 eV (2%) on average, and at most by 0.18 eV (43%), for Cu in InP. That leaves out five in which VASP ended in another spin state, and those in which it gave no value. In 58 tests of r²SCAN, PBEsol and RPBE on small cells, these settings gave forces within 0.5% of those at 600 eV with the default cores.", "charge": {"at_the_core": 0, "in_the_perfect_crystal": 0}, "binding_energy_eV": {"r²SCAN": 0.31, "HSE06": 0.33, "dielectric-dependent r²SCAN hybrid": 0.32}, "agreement": "All find attraction. They span 0.02 eV, or 6% of their mean size.", "by_charge": {"+2": {"r²SCAN at the core": "leaves holes in a band", "r²SCAN in the perfect crystal": "leaves holes in a band"}, "0": {"r²SCAN at the core": "4 As at 2.11–2.18 Å, 0.0 μB", "r²SCAN in the perfect crystal": "4 As at 2.17 Å, 0.0 μB", "binding_eV": {"r²SCAN": 0.31, "HSE06": 0.33}}, "−2": {"r²SCAN at the core": "4 As at 2.11–2.17 Å, 0.0 μB, but not stable while the clean core is neutral, so the core itself may hold these carriers", "r²SCAN in the perfect crystal": "leaves electrons in a band"}}, "charge_levels": {"about": "Transitions between the charges that count, in eV above the perfect crystal's valence edge, so with no shallow, hydrogen-like ones. HSE06 has only the charges that r²SCAN makes stable in or near its gap, at the core or in the crystal. The core's are given only within the window in which the clean core stays neutral, as judged by the clean array's bands and by opening a bond to trap two carriers.", "r²SCAN": {"crystal's_gap": 0.96, "in_the_perfect_crystal": "none found", "window": [0.1, 0.65], "at_the_core": "none found", "binding_eV_with_the_Fermi_level_at_the_window's_ends": [0.31, 0.31]}, "HSE06": {"crystal's_gap": 1.36, "in_the_perfect_crystal": "none found", "window": [0.12, 0.93], "at_the_core": "none found", "binding_eV_with_the_Fermi_level_at_the_window's_ends": [0.33, 0.33]}}, "by_place": {"about": "r²SCAN's binding at each unlike place that it relaxed, with the charge 0 there and in the perfect crystal. It leaves out 1 where the defect didn't hold that charge or the other dislocation changed, which may be lower.", "columns": ["x from the core's middle (Å)", "y", "the clean site's volume (% over the crystal's)", "nearest atoms", "binding (eV)"], "rows": [[1.0, -6.6, -2.8, "4 As at 2.11–2.18 Å", 0.31], [-0.2, -3.4, 0.1, "4 As at 2.11–2.24 Å", 0.21], [5.4, 0.0, -1.5, "4 As at 2.11–2.19 Å", 0.19], [1.9, 0.0, -0.6, "4 As at 2.12–2.22 Å", 0.15], [-8.3, -9.8, 0.0, "4 As at 2.17–2.18 Å", 0.0, "between the dislocations"], [1.9, 0.0, 8.4, "4 As at 2.16–2.24 Å", -0.36]]}, "structures_in_r²SCAN": {"about": "Of the main states. Atoms are given in Å from the guest, with z along the line, and at the core y normal to {111}. The crystal's nearest neighbours are 2.45 Å apart. A Löwdin charge depends on its basis, and suits only a comparison of the two places.", "clean_core": {"period_ang": 8.02, "in_8.02_ang_of_line": {"rings_of_3_4_5_or_7_atoms": {"5": 3}, "atoms_without_their_four_usual_neighbours": {"As bonded to 1 As and 3 Ga": 2}}, "shortest_and_longest_bonds_ang": {"Ga–As": [2.4, 2.56], "As–As": [2.53, 2.53]}, "least_and_greatest_bond_angle_deg": [91, 124]}, "at_the_core": {"ang_from_the_core's_middle": 6.7, "side": "the extra half-plane's (compressed)", "clean_site's_Voronoi_volume_percent_over_the_crystal's": -2.8, "clean_site's_neighbours": {"As": 4}, "electron's_potential_energy_at_the_clean_site_over_the_far_atoms'_eV": -0.01, "nearest_atoms": "4 As at 2.11–2.18 Å", "ang_off_its_site": 0.06, "host_atoms_that_moved_over_0.3_bonds": 0, "Lowdin_charge_e": -0.39, "moment_added_to_the_cell_muB": 0.0, "atoms": ["B 0.00 0.00 0.00", "As 0.01 2.11 -0.01", "As 1.01 -0.66 1.77", "As -2.06 -0.67 0.09", "As 1.00 -0.66 -1.81", "Ga 3.36 0.09 1.82", "Ga 1.12 -3.13 1.93", "Ga -1.19 3.16 -1.85", "Ga -1.15 3.16 1.90", "Ga -2.27 -3.13 0.08", "Ga -3.41 0.03 -1.84", "Ga 1.12 -3.13 -2.00", "Ga -0.05 0.10 3.93", "Ga -0.05 0.10 -3.93", "Ga 2.22 3.25 -0.19", "Ga 3.36 0.08 -2.10", "Ga -3.40 0.04 2.08"]}, "in_the_perfect_crystal": {"nearest_atoms": "4 As at 2.17 Å", "ang_off_its_site": 0.0, "host_atoms_that_moved_over_0.3_bonds": 0, "Lowdin_charge_e": -0.37, "moment_added_to_the_cell_muB": 0.0, "relaxation_volume_from_the_cell's_pressure_ang3": -21.4, "atoms": ["B 0.00 0.00 0.00", "As 0.00 2.17 0.00", "As -2.04 -0.72 0.00", "As 1.02 -0.72 1.78", "As 1.02 -0.72 -1.78", "Ga -1.13 3.19 1.97", "Ga -1.13 3.19 -1.97", "Ga -3.39 0.00 1.97", "Ga -3.39 0.00 -1.97", "Ga 2.27 3.19 0.00", "Ga -2.25 -3.21 0.00", "Ga 1.13 -3.21 1.95", "Ga 1.13 -3.21 -1.95", "Ga 3.40 0.01 1.95", "Ga 3.40 0.01 -1.95", "Ga -0.01 0.00 3.93", "Ga -0.01 0.00 -3.93"]}}, "run_times": ["r²SCAN relaxation of the host alone in the dipole's cell, with a search for lower electronic states, in our DFT code (576 atoms): 48 s on one H200.", "a search of a defect's sites and shapes, with the learned potential PET-MAD, 2 runs (576 atoms): 163 to 189 s each on 16 vCPUs (Intel Xeon).", "r²SCAN relaxation of the defect in the dipole's cell, with a search for lower electronic states, in our DFT code, 16 runs (576 atoms): 47 to 79 s each on one H100.", "relaxations with a learned potential, and not DFT, 6 runs (576 atoms): 3 to 10 s each on one shared H100.", "r²SCAN relaxation of the host after the guest has left, in the dipole's cell, with a search for lower electronic states, in our DFT code (576 atoms): 50 s on one H100.", "HSE06 single point of the defect in the dipole's cell, with a search for lower electronic states, in our DFT code, 2 runs (576 atoms): 97 to 101 s each on one H100.", "HSE06 single point of the host alone in the dipole's cell, with a search for lower electronic states, in our DFT code (576 atoms): 93 s on one H100.", "r²SCAN relaxation of carriers that the clean core traps, in the dipole's cell, with a search for lower electronic states, in our DFT code (576 atoms): 52 s on one H200.", "r²SCAN relaxation of carriers that the clean core traps, in the dipole's cell, with a search for lower electronic states, in our DFT code (576 atoms): 54 s on one H100.", "HSE06 single point of carriers that the clean core traps, in the dipole's cell, with a search for lower electronic states, in our DFT code (576 atoms): 89 s on one H200.", "dielectric-dependent r²SCAN hybrid single point of the defect in the dipole's cell, with a search for lower electronic states, in our DFT code (576 atoms): 125 s on one H100.", "dielectric-dependent r²SCAN hybrid single point of the host alone in the dipole's cell, with a search for lower electronic states, in our DFT code (576 atoms): 113 s on one H200.", "r²SCAN relaxation of the host alone in the perfect supercell, with a search for lower electronic states, in our DFT code (576 atoms): 41 s on one H100.", "r²SCAN relaxation of the defect in the perfect supercell, with a search for lower electronic states, in our DFT code, 3 runs (576 atoms): 44 to 61 s each on one H100.", "HSE06 single point of the defect in the perfect supercell, with a search for lower electronic states, in our DFT code (576 atoms): 99 s on one H100.", "HSE06 single point of the host alone in the perfect supercell, with a search for lower electronic states, in our DFT code (576 atoms): 87 s on one H200.", "dielectric-dependent r²SCAN hybrid single point of the defect in the perfect supercell, with a search for lower electronic states, in our DFT code (576 atoms): 127 s on one H100.", "dielectric-dependent r²SCAN hybrid single point of the host alone in the perfect supercell, with a search for lower electronic states, in our DFT code (576 atoms): 114 s on one H200."]}